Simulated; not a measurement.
{"formula": "AgCuAl2O4", "space_group": "P-6m2", "property": "point defect", "of": {"defect": "Ag on Cu's site"}, "method": {"name": "HSE06 supercell at one k-point, with the atoms held where r²SCAN left them after a search in PBEsol, and corrected for its size", "program": "VASP 6.6.1, with our DFT code for the band gap and the permittivities, and pydefect 0.10.1 for the correction", "known_error": "This sort of defect wasn't checked systematically, but donors' levels deeper than 0.1 eV were 0.3 eV from measured ones on average, and anion vacancies' 0.5 eV."}, "notes": ["Charges from +2 to −2 were calculated, in a supercell of 96 atoms whose images lie 9.9 Å apart. There, at one mean-value k-point, away from Γ, VASP relaxed eleven defect structures with PBEsol, and then, with r²SCAN, the best at each charge that the defect held. A relaxation stops, often at its first step in the second functional, once it is predicted to gain under 4 meV more in the first or 8 meV in the second, and that gain is counted. One that runs out of steps may have up to 50 meV left. The size correction (after Kumagai and Oba) uses a static permittivity of 7.4 to 10.7 by axis.", "VASP then ran HSE06 on one of the defect's structures and on the perfect cell, with the atoms held. Those are the states that were stable in r²SCAN or might become so, and the hybrid hasn't tested any other charge. The valence-band top is the perfect cell's highest level, moved by r²SCAN's step from its k-point to the true top, and the gap of 2.3 eV is HSE06's by our DFT code.", "Where Ag has a partly filled d or f shell, its levels are less sure, since its structures and spins are r²SCAN's, and a hybrid too can misplace such a shell.", "An electron that might trap itself beside it wasn't sought. Only the nearest neighbours are listed, so longer bonds may be left out.", "The remaining notes are on the crystal's structure and ground state.", "r²SCAN binds monovalent Cu in oxides too weakly against divalent Cu and the metal, by about 0.1 eV for each Cu atom in our test against measurement. So it makes Cu₂O unstable against CuO and Cu, though the real one is stable.", "r²SCAN puts Cu's and Ag's filled d levels too high, so such a compound's gap is typically 0.8 to 1.5 eV too narrow, and can close."], "values": {"host_band_gap_eV": 2.34, "stable_charges": [0], "transition_levels": []}, "structure": {"cell": {"a": 2.864, "c": 11.775}, "sites": [["Ag", "1a", 0, 0, 0], ["Cu", "1d", "1/3", "2/3", 0.5], ["Al", "2i", "2/3", "1/3", 0.2606], ["O", "2g", 0, 0, 0.1794], ["O", "2h", "1/3", "2/3", 0.3421]], "relaxed_in": "r²SCAN", "starting_structure": "a calculated one from the Open Quantum Materials Database"}, "ground_state": {"method": "r²SCAN", "program": "our DFT code", "energy_above_hull_meV_per_atom": 27, "magnetic_order": "none"}, "notes_on_the_results": {"notes": ["The defect is neutral at every Fermi level, with no level found in the gap. No positive state was found to be stable in the gap. No negative state was found to be stable in the gap.", "Counting from the valence-band top, the study from r²SCAN's energies, in the same gap, has no level in the gap.", "At a charge of 0, it has 2 O at 2.01 Å, where Cu had 2 O at 1.86 Å."]}, "run_times": {"this_property": ["Our DFT code, r²SCAN single point (8 atoms, 128 k-points): 7 s on 4 vCPUs (AMD EPYC).", "Our DFT code, HSE06 single point with band energies (8 atoms, 300 k-points, bands at 4 k-points): 55 s on 16 vCPUs (AMD EPYC).", "Our DFT code, r²SCAN single point with band energies (8 atoms, 300 k-points, bands at 4 k-points): 6 s on 4 vCPUs (AMD EPYC).", "Our DFT code, r²SCAN DFPT Γ-point phonons, permittivity and Born charges with their ground state (8 atoms, 300 k-points, further k-points of its own for the field's response): 18 s on 16 vCPUs (AMD EPYC).", "pydefect, finite-size charge corrections, 10 runs: 2 to 3 s each on 4 vCPUs (AMD EPYC), summing to 26 s.", "Its runs, timed or not, include those on the perfect crystal, and the semilocal search for the defect's structures."]}}